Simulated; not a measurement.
{"reaction": "Hf(NEt2)4 + HF → HfF(NEt2)3 + HNEt2", "what": "Exchange of NEt2 in tetrakis(diethylamido)hafnium with HF, in the gas", "ligands": {"NEt2": "diethylamido"}, "about": "Each species is calculated as one uncharged molecule in vacuum, in its lowest form found, whatever its form in a real solid, liquid or vapour. Molecules are chosen to fill series, and some have never been made.", "series": ["Exchange of NEt2 in M(NEt2)4 with HF, in the gas", "Exchange of X in HfX4 with HF, in the gas", "Exchange of NEt2 in Hf(NEt2)4 with a co-reactant, in the gas"], "method": {"program": "The DFT code, in Gaussian basis sets, with all electrons and scalar relativity (X2C).", "structures": "Shapes, conformers and spins were searched with the learned potential OrbMol-v2. The lowest few of each spin were then relaxed in PBE0-D3(BJ), which also gave the harmonic vibrations. That used x2c-TZVPPall on C and H, and the energies' basis on other atoms.", "energies": "Single points on those structures, each with a search for lower electronic states, in x2c-TZVPPall (quadruple zeta from K on) with added diffuse functions, and with no counterpoise correction. Open shells are unrestricted, and so is a singlet where that lowers it. Each species has the spin that is lowest in ωB97M-V, which is the main method. ωB97M(2) is a double hybrid.", "thermal_terms": "An ideal gas at 1 bar, of rigid rotors with PBE0-D3(BJ)'s unscaled harmonic vibrations. The entropy of modes under about 100 cm⁻¹ is damped by Grimme's formula. Only one conformer counts, so entropies and free energies of floppy molecules are rough. All the methods share these terms, and the spin–orbit shift.", "charges_and_bond_orders": "Intrinsic charges and spin populations come from the DFT code's own form of intrinsic atomic orbitals, and bond orders are Wiberg–Mayer indices in similar orbitals.", "spin_orbit_coupling": "Its shift is that of self-consistent two-component PBE0, in a triple-zeta basis with spin–orbit core potentials on heavy atoms. A light degenerate radical has its first-order lowering instead, and a free F, Cl or Br atom has its hydride's shift plus that lowering (an atom's from the DFT code's built-in PBE atom)."}, "check_against_measurements": "This reaction counts as unchecked, as the check had too few cases like it. On 30 measured exchange enthalpies (nearly all the mean, per ligand, of replacing all of a centre's halides, methyls or hydrides with HF or water), ωB97M-V is off by a mean of 5 kJ/mol (11%), and passes the marks that were set beforehand.", "check_of_the_search": "Of 139 random reactions that were searched again, with 2.5 times the effort and other random starts, 0 of 263 species and 2 of 32 saddles came out over 4 kJ/mol lower. The largest fall in a barrier was 41 kJ/mol (13%). The reaction enthalpies moved by a mean of 0.1 kJ/mol (0.04%). That leaves out 1 whose repeat hadn't ended.", "products_less_reactants": {"enthalpy_at_298_K_kJ_per_mol": {"ωB97M-V": -129.0, "PBE0-D3(BJ)": -123.7, "r²SCAN-D4": -136.7, "ωB97M(2)": -124.5}, "agreement": "The 4 values agree on its sign. They span 13 kJ/mol, or 10% of ωB97M-V's.", "its_parts_kJ_per_mol": {"ωB97M-V electronic energy": -135.7, "spin–orbit shift": 0.4, "PBE0-D3(BJ) zero-point energy": 12.1, "heating to 298 K": -5.8}, "PBE0-D3(BJ)_entropy_at_298_K_J_per_mol_K": 29, "ωB97M-V_Gibbs_energy_at_1_bar_kJ_per_mol": {"298 K": -138, "500 K": -146, "700 K": -154}, "D3(BJ)_dispersion's_part_of_PBE0's_value_kJ_per_mol": 26.9}, "barrier": {"path": "One step, in the reactant's spin, in which one molecule of the co-reactant binds to the centre, and passes a hydrogen to the leaving ligand's donor atom. No other mechanism was searched, and one may be faster. Any complex of the two reactants isn't calculated here. Where a Lewis acid meets a base such as NH3 or H2O, the barrier from their complex can be higher by 100 kJ/mol or more.", "search": "It's the lowest found in 48 tries with the learned potential OrbMol-v2, refined in PBE0-D3(BJ). Only the potential's own saddle, which lies close by, was followed downhill to both sides.", "check_against_measurements": "This kind of step is unchecked, as the check had no such case. A check on 9 measured activation energies (of β-hydride elimination from alkyls of B, Al and Ga, and of the decay of SiH4, Si2H6 and GeH4) missed its marks, as only 5 gave a saddle in PBE0. With ωB97M-V added for such saddles, 9 of the same cases give one, and ωB97M-V is off by a mean of 10 kJ/mol (6.3%), and most on Si2H6, whose saddle lies under its products. Its changes between like molecules are 83% off, and too few are clear for a verdict.", "notes": ["The saddle lies below the separate reactants, which first bind to each other."], "from_the_separate_reactants_to_the_saddle_without_tunnelling": {"enthalpy_at_298_K_kJ_per_mol": {"ωB97M-V": -42.6, "PBE0-D3(BJ)": -43.5, "r²SCAN-D4": -51.3, "ωB97M(2)": -39.3}, "agreement": "The 4 values agree on its sign. They span 12 kJ/mol, or 28% of ωB97M-V's.", "its_parts_kJ_per_mol": {"ωB97M-V electronic energy": -44.2, "spin–orbit shift": 0.0, "PBE0-D3(BJ) zero-point energy": 7.9, "heating to 298 K": -6.3}, "PBE0-D3(BJ)_entropy_at_298_K_J_per_mol_K": -159, "ωB97M-V_Gibbs_energy_at_1_bar_kJ_per_mol": {"298 K": 5, "500 K": 37, "700 K": 70}, "D3(BJ)_dispersion's_part_of_PBE0's_value_kJ_per_mol": -8.0}, "saddle_in_PBE0-D3(BJ)": {"imaginary_wavenumber_cm⁻¹": 100, "breaking": [{"bond": "F–H", "length_Å": 1.047, "order": 0.48}, {"bond": "Hf–N", "length_Å": 2.139, "order": 0.67}], "forming": [{"bond": "N–H", "length_Å": 1.415, "order": 0.32}, {"bond": "Hf–F", "length_Å": 2.843, "order": 0.08}], "moving_hydrogen's_intrinsic_charge_e": 0.39, "centre's_intrinsic_charge_e": 1.41, "atoms_Å": "Hf 0.000 0.000 0.000; C 3.649 -0.427 1.857; C 2.719 0.641 1.306; N 2.010 0.249 0.100; C 2.856 -0.037 -1.048; C 3.780 1.097 -1.468; H 3.086 -1.333 2.087; H 4.446 -0.678 1.155; H 4.120 -0.078 2.778; H 1.979 0.875 2.075; H 3.282 1.568 1.137; H 3.463 -0.935 -0.866; H 2.204 -0.287 -1.892; H 3.219 2.013 -1.663; H 4.527 1.317 -0.704; H 4.314 0.826 -2.381; C 0.649 -3.521 -1.102; C 0.467 -3.130 0.353; N -0.453 -2.013 0.565; C -1.862 -2.406 0.575; C -2.331 -2.947 1.914; H 1.314 -4.383 -1.190; H 1.089 -2.698 -1.670; H -0.300 -3.785 -1.574; H 0.127 -4.000 0.928; H 1.436 -2.850 0.773; H -2.047 -3.146 -0.215; H -2.478 -1.538 0.313; H -2.220 -2.188 2.691; H -1.752 -3.822 2.214; H -3.381 -3.242 1.865; C -0.156 3.264 2.141; C -0.780 1.887 2.317; N -1.184 1.270 1.064; C -2.454 1.761 0.557; C -3.666 1.244 1.320; H 0.753 3.199 1.540; H -0.838 3.955 1.640; H 0.105 3.700 3.109; H -1.638 1.959 2.997; H -0.074 1.223 2.822; H -2.548 1.466 -0.493; H -2.473 2.861 0.560; H -3.638 1.535 2.371; H -4.589 1.642 0.890; H -3.712 0.154 1.280; C 0.120 2.576 -1.953; C -0.320 1.371 -2.762; N -0.572 0.196 -1.951; C -1.347 -0.807 -2.654; C -0.676 -1.379 -3.895; H -0.662 2.903 -1.266; H 0.361 3.410 -2.615; H 1.016 2.360 -1.365; H -1.238 1.630 -3.312; H 0.440 1.164 -3.530; H -2.321 -0.382 -2.948; H -1.569 -1.628 -1.968; H -1.289 -2.172 -4.328; H 0.302 -1.799 -3.650; H -0.533 -0.617 -4.663; F 0.393 -1.017 2.625; H -0.051 -1.550 1.841"}}, "rates": {"method": "Transition-state theory for this one path, with no tunnelling or recrossing, for a free precursor molecule in 100 Pa of the co-reactant. It's capped where the step or its reverse would outrun the collisions of hard spheres 5 Å across. Where the two bind by over about 90 kJ/mol, most of the precursor can be held as their complex, and reacts more slowly than this. It's the forward rate alone, in the high-pressure limit, so a small molecule at a reactor's pressure can be far slower, and a surface far faster. The rates aren't checked against measurements, and an error of 10 kJ/mol changes one 8-fold at 300 °C. The methods share their entropies, whose error can be tenfold too, and isn't in the spread.", "200 °C": {"log10_of_the_rate_per_s": {"ωB97M-V": 6.4, "PBE0-D3(BJ)": 6.5, "r²SCAN-D4": 6.9, "ωB97M(2)": 6.0}, "spread_across_methods_in_powers_of_ten": 0.9, "at the cap that the reactants' meeting sets": ["r²SCAN-D4"], "in_ωB97M-V": {"set_by": "the saddle", "ΔH_kJ_per_mol": -44, "log10_of_the_prefactor_of_exp(−ΔH/RT)_per_s": 1.5}}, "300 °C": {"log10_of_the_rate_per_s": {"ωB97M-V": 5.6, "PBE0-D3(BJ)": 5.7, "r²SCAN-D4": 6.4, "ωB97M(2)": 5.3}, "spread_across_methods_in_powers_of_ten": 1.1, "in_ωB97M-V": {"set_by": "the saddle", "ΔH_kJ_per_mol": -45, "log10_of_the_prefactor_of_exp(−ΔH/RT)_per_s": 1.5}}, "400 °C": {"log10_of_the_rate_per_s": {"ωB97M-V": 5.1, "PBE0-D3(BJ)": 5.2, "r²SCAN-D4": 5.8, "ωB97M(2)": 4.8}, "spread_across_methods_in_powers_of_ten": 0.9, "in_ωB97M-V": {"set_by": "the saddle", "ΔH_kJ_per_mol": -45, "log10_of_the_prefactor_of_exp(−ΔH/RT)_per_s": 1.6}}}, "species": [{"species": "Hf(NEt2)4", "name": "tetrakis(diethylamido)hafnium", "formula": "C16H40HfN4", "spin": "singlet", "starts_relaxed": {"by the learned potential": 60, "by DFT, until clearly higher": 2}, "in_PBE0-D3(BJ)": {"bonds_to_the_centre": [{"ligand": "NEt2", "count": 4, "distances_Å": {"Hf–N": 2.042}, "bond_order": 0.94, "relaxed_force_constant_N_per_m": 287, "ligand's_intrinsic_charge_e": -0.33}], "angles_degrees": {"N–Hf–N": [106, 107, 108, 110, 115]}, "centre's_charge_e": {"intrinsic": 1.33, "Bader": 2.45}, "dipole_moment_D": 0.55, "highest_filled_level_eV": -5.54, "orbital_gap_eV": 5.31, "zero_point_energy_kJ_per_mol": 1451.7, "entropy_at_298_K_J_per_mol_K": 817, "strongest_harmonic_infrared_bands_[cm⁻¹,km/mol]": [[2950, 187], [2961, 187], [2993, 146], [3046, 198], [3123, 249]], "atoms_Å": "Hf 0.000 0.000 0.000; C 3.513 0.385 2.147; C 2.782 1.183 1.076; N 2.000 0.373 0.172; C 2.771 -0.381 -0.803; C 3.422 0.459 -1.893; H 2.803 -0.186 2.750; H 4.221 -0.321 1.710; H 4.074 1.047 2.810; H 2.114 1.898 1.565; H 3.509 1.796 0.525; H 3.535 -0.997 -0.307; H 2.104 -1.105 -1.292; H 2.663 0.994 -2.465; H 4.117 1.191 -1.479; H 3.985 -0.176 -2.581; C 0.798 -3.963 -0.553; C 0.713 -2.988 0.613; N -0.299 -1.964 0.449; C -1.655 -2.421 0.690; C -2.008 -2.575 2.162; H 1.569 -4.717 -0.374; H 1.043 -3.435 -1.477; H -0.146 -4.486 -0.711; H 0.545 -3.551 1.542; H 1.684 -2.500 0.740; H -1.841 -3.369 0.165; H -2.356 -1.706 0.242; H -1.924 -1.612 2.669; H -1.341 -3.280 2.662; H -3.030 -2.941 2.283; C -0.224 2.503 3.070; C -0.582 1.115 2.555; N -1.198 1.088 1.244; C -2.491 1.722 1.206; C -3.279 1.390 -0.045; H 0.394 3.038 2.345; H -1.121 3.098 3.246; H 0.324 2.438 4.012; H -1.231 0.618 3.295; H 0.339 0.505 2.531; H -2.401 2.816 1.285; H -3.074 1.409 2.088; H -3.464 0.316 -0.117; H -4.245 1.898 -0.032; H -2.744 1.692 -0.946; C 0.056 2.623 -1.863; C -0.402 1.452 -2.712; N -0.593 0.239 -1.948; C -1.230 -0.810 -2.718; C -0.353 -1.416 -3.806; H -0.669 2.854 -1.078; H 0.181 3.517 -2.477; H 1.017 2.416 -1.385; H -1.352 1.721 -3.205; H 0.322 1.307 -3.527; H -2.153 -0.421 -3.177; H -1.537 -1.609 -2.039; H -0.882 -2.218 -4.326; H 0.558 -1.834 -3.373; H -0.061 -0.675 -4.552"}}, {"species": "HF", "name": "hydrogen fluoride", "formula": "HF", "smiles": "F", "spin": "singlet"}, {"species": "HfF(NEt2)3", "name": "tris(diethylamido)fluorohafnium", "formula": "C12H30FHfN3", "spin": "singlet", "starts_relaxed": {"by the learned potential": 68, "by DFT, until clearly higher": 2}, "in_PBE0-D3(BJ)": {"bonds_to_the_centre": [{"ligand": "F", "count": 1, "distances_Å": {"Hf–F": 1.94}, "bond_order": 0.73, "relaxed_force_constant_N_per_m": 328, "ligand's_intrinsic_charge_e": -0.55}, {"ligand": "NEt2", "count": 3, "distances_Å": {"Hf–N": 2.035}, "bond_order": 0.99, "relaxed_force_constant_N_per_m": 304, "ligand's_intrinsic_charge_e": -0.3}], "angles_degrees": {"F–Hf–N": [113], "N–Hf–N": [105]}, "centre's_charge_e": {"intrinsic": 1.46, "Bader": 2.52}, "dipole_moment_D": 1.58, "highest_filled_level_eV": -6.07, "orbital_gap_eV": 5.85, "zero_point_energy_kJ_per_mol": 1096.1, "entropy_at_298_K_J_per_mol_K": 686, "strongest_harmonic_infrared_bands_[cm⁻¹,km/mol]": [[585, 118], [1183, 229], [1227, 174], [2969, 558], [3123, 188]], "atoms_Å": "Hf 0.000 0.000 0.000; F -0.659 1.746 0.531; C -3.026 -0.517 0.658; C -2.245 -1.675 1.249; N -0.816 -1.526 1.071; C -0.054 -2.578 1.718; C -0.125 -3.925 1.013; H -2.766 0.430 1.138; H -4.098 -0.671 0.787; H -2.846 -0.418 -0.418; H -2.599 -2.608 0.788; H -2.479 -1.760 2.321; H -0.398 -2.695 2.757; H 0.993 -2.269 1.771; H -1.146 -4.307 0.966; H 0.250 -3.840 -0.010; H 0.482 -4.666 1.538; C 0.500 1.787 -2.531; C -0.044 0.461 -3.030; N -0.382 -0.441 -1.949; C -0.994 -1.672 -2.413; C -0.024 -2.640 -3.077; H -0.233 2.318 -1.922; H 1.409 1.647 -1.934; H 0.767 2.432 -3.369; H -0.934 0.648 -3.651; H 0.701 0.006 -3.699; H -1.808 -1.437 -3.116; H -1.456 -2.176 -1.560; H 0.772 -2.918 -2.382; H -0.541 -3.550 -3.386; H 0.441 -2.206 -3.964; C 1.771 0.734 2.486; C 2.699 0.127 1.451; N 2.014 -0.199 0.218; C 2.910 -0.689 -0.812; C 3.419 -2.104 -0.577; H 1.334 1.671 2.134; H 0.955 0.049 2.744; H 2.311 0.945 3.410; H 3.169 -0.768 1.883; H 3.520 0.831 1.245; H 3.769 -0.007 -0.908; H 2.387 -0.664 -1.772; H 2.584 -2.805 -0.519; H 3.989 -2.183 0.350; H 4.072 -2.418 -1.394"}}, {"species": "HNEt2", "name": "diethylamine", "formula": "C4H11N", "smiles": "CCNCC", "spin": "singlet"}], "run_times": ["search over shapes, conformers and spins, with the learned potential OrbMol-v2, 4 runs (2 to 61 atoms): 10 to 1,428 s each on 4 vCPUs (AMD EPYC).", "PBE0-D3(BJ) relaxations and vibrations, in the DFT code, 2 runs (47 to 61 atoms): 536 to 899 s each on 32 vCPUs (AMD EPYC).", "single points in four functionals, with PBE0's charges and bond orders, in the DFT code, 3 runs (47 to 63 atoms): 176 to 395 s each on 32 vCPUs (AMD EPYC).", "PBE0-D3(BJ) relaxations and vibrations, in the DFT code, 2 runs (2 to 16 atoms): 4 to 40 s each on 4 vCPUs (AMD EPYC).", "single points in four functionals, with PBE0's charges and bond orders, in the DFT code, 2 runs (2 to 16 atoms): 9 to 66 s each on 4 vCPUs (AMD EPYC).", "PBE0 single points without and with spin–orbit coupling, in the DFT code, 2 runs (61 to 63 atoms): 22 to 28 s each on 32 vCPUs (AMD EPYC).", "PBE0 single points without and with spin–orbit coupling, in the DFT code, 2 runs (2 to 16 atoms): 3 to 6 s each on 4 vCPUs (AMD EPYC).", "PBE0 single points without and with spin–orbit coupling, in the DFT code (47 atoms): 30 s on 16 vCPUs (AMD EPYC).", "search for the saddle point, with the learned potential OrbMol-v2 (63 atoms): 5,362 s on 4 vCPUs (AMD EPYC).", "PBE0-D3(BJ) saddle search and vibrations, in the DFT code (63 atoms): 885 s on 32 vCPUs (AMD EPYC)."]}